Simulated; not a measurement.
{"material": "amorphous SiO₂/largely crystalline HfO₂ with an oxide layer of 50% Li and 50% Sn, at 3.6×10¹⁴ cations/cm²", "family": "thinner and thicker dipole layers between amorphous silica and largely crystalline hafnia", "design": {"dopant": "Sn", "codopant": "Li", "share": 50, "cations": 4}, "added_cations_1e14_per_cm2": {"Li": 1.81, "Sn": 1.81}, "method": "Learned potentials made this structure. NEP89 quenched the two films, and PET-MAD relaxed them, and then, with every mass set to 25 u, melted the middle of the stack at 5000 K, held it at 3200 K for 4.5 ps, cooled it to 1400 K in 9 ps and then to 100 K, and relaxed it. r²SCAN at 500 eV (PAW, Γ point, dipole correction) then relaxed it for up to 12 steps, towards 0.12 eV/Å. Atoms tagged 0 stayed where the potentials put them, and those tagged 2 moved as one body. The undoped stacks' and crystalline oxides' values were calculated beforehand in the DFT code, with the same PAW files. A threshold shift is the vacuum step of a blank, which is the same stack with a layer of HfO₂, less this stack's. The blank's layer has as many cations as this one. What HSE06 adds to the blank is taken from a blank with eight. No cell was tested for whether bonds still join the silica to the hafnia.", "check_against_measurements": "At this dose the method failed its check. With La, Al and Y, mean shifts from the blank were 0.165 V off, where predicting no shift gives 0.166, though the three came out in the measured order. From the stack with no layer, which wasn't the check's zero, they were 0.05 V off. The measured values were interpolated or scaled from other doses, and the other elements and quantities are unchecked at this one. No measured shift was compared for Li. No measured shift was compared for Sn.", "limits": "There is no silicon channel, gate metal or fixed charge, and the layer was put at the interface by hand. The potentials have no explicit long-range electrostatics. PET-MAD's energies favour large dipoles more than r²SCAN's do, so it probably exaggerates differences between layers. The slab's free faces can set its gap. The melt's height is fixed by an assumed volume for each oxide, which the added thickness mostly repeats.", "note": "This is one small glass. Its step scatters from glass to glass by 0.6 to 1.2 V, depending on the layer, so only the mean of many is a prediction. A state's shares are as the DFT code divides it among the atoms, and another division would give other shares.", "zero_of_the_shifts": "The blank only adds HfO₂ to HfO₂, which should shift nothing, yet its vacuum step lies 0.21 ± 0.05 V from that of the stack with no layer, for an unknown cause. So the zero of these shifts is unsure by about that much, and those from the blank were mostly more negative than the measured ones.", "threshold_shift_of_all_cells_V": {"mean": -0.306, "standard_error": 0.077, "cells": 124, "mean_from_the_stack_with_no_layer": -0.094}, "r2SCAN": {"vacuum_step_hafnia_less_silica_eV": -2.232, "slab_gap_eV": 1.792, "highest_filled_state_shares": {"O": 0.94, "Si": 0.06, "Hf": 0.0, "Li": 0.0, "Sn": 0.0}, "lowest_empty_state_shares": {"O": 0.54, "Si": 0.03, "Hf": 0.04, "Li": 0.01, "Sn": 0.39}, "threshold_shift_V": 0.636, "largest_force_left_eV_per_angstrom": 0.086, "dopants": {"Li": {"effective_coordination_number": 3.33, "oxygen_bond_angstrom": 2.039, "share_of_its_oxygens_on_Si": 0.57, "share_of_its_oxygens_on_Hf": 0.57}, "Sn": {"effective_coordination_number": 4.0, "oxygen_bond_angstrom": 1.97, "share_of_its_oxygens_on_Si": 0.29, "share_of_its_oxygens_on_Hf": 0.57}}, "Si_O_Si_bridges": 43, "oxygens_on_one_Si": 12, "O_O_bonds": 0}, "structure_from_the_learned_potentials": {"cell_angstrom": [10.5, 10.5, 27.0], "elements": "O O Si O O O O O O Si Si O Si Si Si O O O Si O O O Si O O O Si Si O O Si O O O Si O Si O O Si O O O O O Si O Si O Si Si O O Si Si Si O O O O O Si O O O O Si Si O O O O Hf O O Hf Hf O O Hf O O O Hf O O O O O O O O O Hf O O O Hf Hf O O Hf O Hf O O Hf O Hf O Hf O O O Hf O Hf Hf O O O O O Hf Hf O Hf Hf Hf Hf O O O O O O Hf O O O O Hf O O Li Sn O Sn O O O Li O", "tags": "011110111000001011111011111000010110111000100010011000110110111011010101211221211111222112112222112221111222212121111222221121121111112211222222111111111", "positions_angstrom": [[4.499, 5.243, 7.884], [2.68, 3.105, 8.722], [5.432, 4.14, 13.075], [1.766, 2.011, 18.201], [0.406, 9.759, 9.782], [5.368, 9.921, 7.714], [4.83, 7.779, 12.905], [8.819, 0.76, 9.756], [0.54, 7.452, 8.654], [0.792, 3.009, 8.535], [7.914, 2.068, 6.261], [8.447, 5.785, 8.394], [2.76, 0.124, 5.52], [0.438, 2.083, 5.75], [9.492, 6.93, 9.144], [2.792, 8.955, 5.107], [1.5, 5.56, 12.276], [8.713, 8.406, 9.258], [0.53, 6.767, 11.738], [9.862, 6.362, 10.659], [0.949, 1.206, 12.886], [0.823, 3.657, 5.366], [1.46, 8.546, 9.582], [5.905, 1.171, 9.74], [7.468, 7.988, 13.065], [7.61, 3.046, 10.245], [0.873, 2.142, 11.509], [3.788, 9.513, 7.908], [1.086, 4.467, 7.816], [6.609, 2.054, 5.256], [2.963, 7.455, 5.938], [3.129, 5.166, 10.228], [4.731, 3.863, 5.63], [3.842, 0.863, 12.795], [3.762, 4.241, 8.983], [4.02, 1.155, 5.102], [2.693, 4.658, 11.677], [2.159, 9.157, 13.844], [1.576, 7.799, 11.031], [8.201, 5.135, 6.937], [9.337, 1.757, 5.507], [6.716, 5.608, 6.368], [9.755, 2.498, 11.642], [8.079, 3.522, 6.965], [2.84, 0.066, 7.14], [6.01, 0.874, 8.13], [5.097, 3.66, 9.708], [5.057, 2.26, 5.788], [9.622, 5.495, 6.167], [9.044, 2.344, 10.136], [6.078, 2.667, 10.43], [3.342, 8.028, 7.415], [1.396, 0.926, 5.06], [5.08, 5.308, 6.355], [1.861, 8.651, 17.119], [6.195, 7.156, 13.609], [7.493, 1.018, 7.451], [0.992, 1.876, 9.948], [3.923, 4.712, 12.774], [1.676, 6.366, 5.954], [5.852, 2.973, 12.034], [8.224, 9.43, 13.003], [9.771, 3.312, 9.079], [4.261, 6.503, 5.557], [2.943, 9.271, 9.356], [6.274, 5.54, 13.259], [0.707, 5.04, 6.304], [9.316, 9.742, 10.037], [0.707, 1.94, 7.332], [10.423, 7.309, 13.123], [5.08, 1.998, 7.401], [8.989, 9.491, 11.596], [8.977, 4.617, 20.401], [5.047, 10.149, 14.905], [6.328, 2.122, 16.72], [3.725, 2.031, 21.506], [7.225, 2.031, 21.508], [5.478, 3.24, 14.462], [5.474, 5.98, 21.881], [0.459, 8.568, 14.539], [2.125, 3.145, 11.876], [0.694, 9.68, 16.398], [9.01, 10.116, 18.311], [0.176, 0.765, 17.709], [0.221, 8.754, 20.125], [8.978, 3.175, 21.93], [3.725, 8.753, 20.122], [1.102, 7.356, 16.077], [3.89, 5.417, 16.151], [3.729, 6.032, 19.923], [7.19, 10.22, 16.136], [8.31, 2.322, 14.857], [7.219, 8.752, 20.123], [8.97, 9.866, 20.408], [7.223, 6.033, 19.923], [8.97, 0.732, 21.881], [3.859, 2.912, 17.254], [0.176, 6.221, 17.732], [5.473, 9.87, 20.411], [7.229, 3.503, 20.115], [1.974, 3.173, 21.924], [1.832, 3.456, 16.741], [5.365, 10.327, 18.112], [5.353, 3.976, 16.467], [8.995, 4.817, 18.296], [0.225, 6.034, 19.921], [5.478, 4.62, 20.4], [5.474, 0.735, 21.887], [0.222, 7.276, 21.511], [9.359, 9.703, 14.142], [3.723, 7.278, 21.511], [6.119, 7.416, 15.206], [8.969, 8.421, 21.935], [5.462, 4.929, 18.276], [9.02, 3.457, 16.424], [2.027, 4.943, 18.19], [7.382, 6.153, 17.818], [0.223, 2.03, 21.505], [1.973, 5.978, 21.877], [3.727, 3.502, 20.113], [1.973, 0.731, 21.878], [0.221, 0.783, 19.922], [2.376, 3.472, 14.786], [7.366, 0.756, 17.866], [7.22, 7.277, 21.512], [8.964, 7.239, 17.427], [5.575, 8.914, 16.434], [1.973, 9.865, 20.406], [6.628, 1.271, 14.755], [3.744, 6.472, 17.85], [5.665, 7.417, 17.846], [8.895, 2.087, 17.854], [0.246, 2.171, 16.187], [2.067, 9.997, 18.249], [3.731, 0.783, 19.924], [1.973, 8.42, 21.934], [3.521, 1.005, 17.738], [3.492, 8.421, 16.693], [7.22, 0.783, 19.924], [0.225, 3.503, 20.111], [5.47, 8.424, 21.94], [1.977, 4.617, 20.4], [8.974, 5.98, 21.879], [5.476, 3.177, 21.926], [2.888, 5.266, 14.444], [4.004, 9.488, 13.362], [0.152, 4.719, 16.329], [2.518, 1.676, 14.039], [7.202, 0.186, 13.18], [7.309, 4.757, 16.319], [2.871, 0.908, 15.849], [9.581, 1.392, 13.641], [1.858, 7.48, 18.312]]}, "structure_after_r2SCAN": {"cell_angstrom": [10.5, 10.5, 27.0], "elements": "O O Si O O O O O O Si Si O Si Si Si O O O Si O O O Si O O O Si Si O O Si O O O Si O Si O O Si O O O O O Si O Si O Si Si O O Si Si Si O O O O O Si O O O O Si Si O O O O Hf O O Hf Hf O O Hf O O O Hf O O O O O O O O O Hf O O O Hf Hf O O Hf O Hf O O Hf O Hf O Hf O O O Hf O Hf Hf O O O O O Hf Hf O Hf Hf Hf Hf O O O O O O Hf O O O O Hf O O Li Sn O Sn O O O Li O", "tags": "011110111000001011111011111000010110111000100010011000110110111011010101211221211111222112112222112221111222212121111222221121121111112211222222111111111", "positions_angstrom": [[4.499, 5.243, 7.884], [2.673, 3.086, 8.711], [5.351, 4.019, 13.031], [1.573, 1.811, 18.124], [0.395, 9.728, 9.838], [5.368, 9.921, 7.714], [4.756, 7.641, 12.744], [8.81, 0.743, 9.718], [0.55, 7.453, 8.638], [0.792, 3.009, 8.535], [7.914, 2.068, 6.261], [8.447, 5.785, 8.394], [2.76, 0.124, 5.52], [0.438, 2.083, 5.75], [9.498, 6.925, 9.108], [2.792, 8.955, 5.107], [1.455, 5.487, 12.246], [8.716, 8.393, 9.201], [0.512, 6.706, 11.694], [9.86, 6.323, 10.604], [0.872, 1.077, 12.792], [0.823, 3.657, 5.366], [1.457, 8.528, 9.589], [5.885, 1.136, 9.738], [7.399, 7.836, 12.975], [7.58, 3.026, 10.21], [0.823, 2.07, 11.461], [3.788, 9.513, 7.908], [1.086, 4.467, 7.816], [6.609, 2.054, 5.256], [2.963, 7.455, 5.938], [3.087, 5.132, 10.21], [4.731, 3.863, 5.63], [3.768, 0.729, 12.714], [3.751, 4.226, 8.967], [4.02, 1.155, 5.102], [2.636, 4.576, 11.635], [2.056, 9.064, 13.787], [1.578, 7.754, 11.033], [8.201, 5.135, 6.937], [9.337, 1.757, 5.507], [6.716, 5.608, 6.368], [9.713, 2.449, 11.611], [8.079, 3.522, 6.965], [2.84, 0.066, 7.14], [6.01, 0.874, 8.13], [5.072, 3.646, 9.718], [5.057, 2.26, 5.788], [9.622, 5.495, 6.167], [9.016, 2.328, 10.097], [6.054, 2.631, 10.405], [3.342, 8.028, 7.415], [1.396, 0.926, 5.06], [5.08, 5.308, 6.355], [1.68, 8.463, 17.04], [6.102, 7.019, 13.491], [7.493, 1.018, 7.451], [0.965, 1.839, 9.902], [3.851, 4.603, 12.743], [1.676, 6.366, 5.954], [5.814, 2.853, 12.014], [8.104, 9.306, 12.926], [9.769, 3.321, 9.082], [4.261, 6.503, 5.557], [2.936, 9.263, 9.36], [6.214, 5.402, 13.177], [0.707, 5.04, 6.304], [9.292, 9.72, 10.004], [0.707, 1.94, 7.332], [10.338, 7.209, 13.06], [5.08, 1.998, 7.401], [8.884, 9.449, 11.54], [8.782, 4.416, 20.313], [4.851, 9.956, 14.8], [6.119, 1.924, 16.642], [3.53, 1.829, 21.418], [7.03, 1.83, 21.42], [5.327, 3.099, 14.402], [5.279, 5.778, 21.793], [0.335, 8.475, 14.454], [2.062, 3.07, 11.853], [0.518, 9.513, 16.339], [8.817, 9.925, 18.226], [-0.024, 0.588, 17.625], [0.026, 8.552, 20.037], [8.783, 2.973, 21.842], [3.53, 8.551, 20.034], [0.917, 7.201, 15.986], [3.717, 5.237, 16.074], [3.534, 5.83, 19.835], [7.001, 10.041, 16.041], [8.123, 2.145, 14.761], [7.024, 8.55, 20.035], [8.775, 9.664, 20.32], [7.028, 5.831, 19.835], [8.776, 0.53, 21.792], [3.67, 2.717, 17.205], [-0.007, 6.031, 17.638], [5.278, 9.668, 20.323], [7.034, 3.301, 20.026], [1.779, 2.971, 21.836], [1.651, 3.252, 16.66], [5.184, 10.119, 18.034], [5.162, 3.772, 16.406], [8.812, 4.612, 18.208], [0.03, 5.832, 19.833], [5.283, 4.418, 20.311], [5.279, 0.533, 21.799], [0.027, 7.075, 21.423], [9.222, 9.596, 14.074], [3.528, 7.076, 21.423], [5.965, 7.268, 15.085], [8.774, 8.219, 21.847], [5.274, 4.731, 18.2], [8.838, 3.278, 16.325], [1.833, 4.748, 18.102], [7.199, 5.957, 17.734], [0.028, 1.828, 21.417], [1.778, 5.776, 21.789], [3.532, 3.3, 20.025], [1.778, 0.529, 21.79], [0.026, 0.581, 19.834], [2.261, 3.271, 14.728], [7.174, 0.555, 17.77], [7.025, 7.075, 21.424], [8.781, 7.046, 17.372], [5.388, 8.73, 16.318], [1.778, 9.663, 20.318], [6.442, 1.1, 14.656], [3.564, 6.287, 17.763], [5.491, 7.218, 17.732], [8.699, 1.89, 17.74], [0.063, 1.986, 16.098], [1.892, 9.8, 18.174], [3.536, 0.581, 19.836], [1.778, 8.218, 21.846], [3.344, 0.811, 17.676], [3.31, 8.226, 16.623], [7.026, 0.581, 19.836], [0.03, 3.301, 20.023], [5.275, 8.222, 21.852], [1.782, 4.415, 20.311], [8.779, 5.778, 21.791], [5.281, 2.975, 21.838], [2.738, 5.087, 14.376], [3.886, 9.323, 13.187], [-0.03, 4.534, 16.232], [2.42, 1.476, 13.975], [7.016, 0.007, 13.096], [7.117, 4.564, 16.244], [2.691, 0.719, 15.795], [9.442, 1.316, 13.5], [1.656, 7.292, 18.236]]}, "run_times": ["melt and quench of 2 cells with the learned potential PET-MAD, 64 runs (153 atoms): 2,410 to 6,810 s each on 4 vCPUs (AMD EPYC, Intel Xeon).", "r²SCAN relaxation, 128 runs (153 atoms): 100 to 807 s each on 16 vCPUs (AMD EPYC, Intel Xeon).", "HSE06 single point, 4 runs (153 atoms): 536 to 932 s each on 16 vCPUs (AMD EPYC, Intel Xeon)."]}